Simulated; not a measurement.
{"material": "amorphous Ti₀.₆B₀.₄O₁.₃₁N₀.₃₃ on GaN", "family": "amorphous insulators on GaN and silicon carbide", "design": {"channel": "GaN", "host": "Ti", "guest": "B", "share": 0.4, "nitrogen": 0.2}, "what": "band alignment of amorphous Ti₀.₆B₀.₄O₁.₃₁N₀.₃₃ on GaN(0001)", "method": "The line-up is the mean of 10 stacks in r²SCAN, and the insulator's edges are the median of 6 vibrating cells in dielectric-dependent PBE0. All were quenched with the learned potential PET-MAD. The channel's edges are HSE06's, with spin–orbit coupling. The code is our DFT code, but for the channel's lattice and spin–orbit shift and the permittivity, which are VASP's. The interfaces are abrupt, with no interlayer. A stack has a gap if r²SCAN gives it over 0.3 eV at its one k-point. The others are averaged in, and the barriers are unsound if they are the majority. The optical permittivity is from r²SCAN in VASP.", "check_against_measurements": {"summary": "Barriers for holes were compared with 18 photoemission values from three groups, mostly of simple oxides on GaN. A change of insulator within one group's values was 0.63 eV off, against 1.03 eV for predicting no change, but among the metal oxides alone it was hardly better than predicting no change. Barriers for electrons failed the same check (1.6 eV off, no better than no change), and oxynitrides, the interface's own dipole and the other properties are unchecked.", "properties": {"barrier for holes": {"bar": "missed, with an error in a change of 0.63 eV, where 0.5 was allowed and predicting no change gives 1.03", "least_change_taken_as_resolved": "0.65 eV"}}, "failed": {"barrier for electrons": "an error in a change of 1.63 eV, against a bar of 0.50 and 1.60 for predicting no change"}}, "known_limit": "Against 12 measured cases on GaN and SiC, ten of this method's conduction edges were within about 0.8 eV, as often high as low. MgO's was about 3 eV too low, and that of an oxide of Al and Ti 1.5 eV too high. So a change in the barrier for electrons between insulators was no better than predicting none.", "caveats": ["By our own rule, a cell is partly crystallised if its cations' strongest Bragg peak is over half a perfect crystal's. Glassy ones have 0.15 to 0.4 of it, and some lie between.", "The hybrid's gaps of these glasses can miss those of real films by about 2 eV either way. Silica's is 9.9 eV against a measured 8.9 (Afanas'ev and Stesmans, 2000), and MgO's barriers on GaN are 2.3 eV for holes and 0.1 for electrons, against a measured 1.2 and 2.8 (Supardan and colleagues, 2019)."], "against_photoemission": "This very pair wasn't compared. In the check's TiO₂ on GaN, the insulator's conduction edge over the channel's valence edge is 0.53 eV above one group's measured value, and the barrier for holes is 0.34 eV above one group's measured value. Nitrogen moves the valence edge, and this design may miss by another amount.", "percent_of_stacks_with_a_gap": 100.0, "channel_gap_ev": 3.154, "values": {"electron_barrier_ev": 0.915, "hole_barrier_ev": 0.255, "insulator_gap_ev": 4.324, "density_g_cm3": 2.77, "optical_permittivity": 4.083}, "standard_errors_of_sampling": {"electron_barrier_ev": 0.158, "hole_barrier_ev": 0.126, "insulator_gap_ev": 0.169, "density_g_cm3": 0.074, "optical_permittivity": 0.146}, "partly_crystallised_but_counted_with_the_rest": {"stacks": "0 of 10", "cells_of_the_glass": "0 of 6"}, "definitions": "The barrier for holes is the channel's valence edge less the insulator's, and that for electrons is the insulator's conduction edge less the channel's. By our own rule, the glass's valence edge passes over one filled level for every 20 anions, which in oxides usually puts it 0.2 to 0.7 eV under the highest, and with nitrogen can put it further. Its conduction edge passes over up to as many empty levels that are spread over fewer than ten atoms.", "run_times": ["r²SCAN and HSE06 on the channel's crystal in our DFT code (4 atoms): 11 s on 16 vCPUs (Intel Xeon).", "melt, quench and vibrations of the glass with PET-MAD, 6 runs (119 atoms): 1,343 to 1,456 s each on 4 vCPUs (Intel Xeon).", "r²SCAN relaxation of the glass in our DFT code, 6 runs (119 atoms): 259 to 943 s each on 16 vCPUs (AMD EPYC, Intel Xeon).", "levels of the glass in our DFT code, once with HSE06 and twice with dielectric-dependent PBE0, 6 runs (119 atoms): 403 to 967 s each on 16 vCPUs (AMD EPYC, Intel Xeon).", "melt and quench of the insulator on the channel with PET-MAD, 10 runs (300 atoms): 793 to 1,787 s each on 16 vCPUs (AMD EPYC, Intel Xeon).", "r²SCAN relaxation of the stack in our DFT code, 10 runs (390 atoms): 435 to 872 s each on 16 vCPUs (AMD EPYC, Intel Xeon)."]}